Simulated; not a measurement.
{"formula": "CrV2O6", "space_group": "Pc", "property": "band gap and magnetic moments under pressure", "method": {"name": "r²SCAN+U (U = 1 eV on Cr and 1 eV on V), from cells of slightly less and more volume with the shape and atoms relaxed, at 0 K", "program": "dft", "known_error": "In our tests of r²SCAN on nine mostly stiff crystals without moments, the gap's dE/d ln V was on average 1.0 eV from the measured one and its dE/dP 7 meV per GPa, though a soft crystal's error per GPa can be many times that, and those tests say nothing of a magnet's slopes."}, "notes": ["The remaining notes are on the crystal's structure and ground state.", "In our tests on oxides, the gap in r²SCAN with a U missed measured ones by 0.5 eV on average, and was about as often too wide as too narrow.", "r²SCAN+U can choose the wrong magnetic order, or give one to a crystal that really has none.", "With a U, an order of the d orbitals can distort a crystal far more than it really does."], "structure": {"cell": {"a": 4.529, "b": 4.522, "c": 9.808, "beta": 117.08}, "sites": [["Cr", "2a", 0, 0.2366, 0], ["V", "2a", 0.3284, 0.2049, 0.3316], ["V", "2a", 0.6534, 0.3012, 0.6601], ["O", "2a", 0.03, 0.047, 0.8288], ["O", "2a", 0.3158, 0.4525, 0.505], ["O", "2a", 0.3685, 0.0441, 0.1683], ["O", "2a", 0.6349, 0.4422, 0.8236], ["O", "2a", 0.6979, 0.0595, 0.5027], ["O", "2a", 0.9689, 0.449, 0.1673]], "relaxed_in": "r²SCAN+U (U = 1 eV on Cr and 1 eV on V)", "starting_structure": "a guess, made by putting other elements into another crystal's structure, and relaxing or resizing it with learned potentials"}, "values": {"gap_slope_with_pressure_meV_per_GPa": -20.0, "gap_slope_with_log_volume_eV": 3.4, "least_direct_gap_slope_with_log_volume_eV": 3.08, "log_moment_slope_with_log_volume": 0.12, "hydrostatic_bulk_modulus_GPa": 170}, "ground_state": {"method": "r²SCAN+U", "program": "dft", "energy_above_hull_meV_per_atom": 30, "band_gap_eV": 0.65, "magnetic_order": "ferromagnetic"}, "notes_on_the_results": {"notes": ["With 2% less and more volume (steps of 0.02 in ln V), and the shape and atoms relaxed, in the same magnetic order, the pressure changes by +3.67 and −3.12 GPa, which is a bulk modulus of 170 GPa. Each 1% of volume changes a by 0.38%, b by 0.43% and c by 0.23%, and the angles too.", "The r²SCAN+U gap changes by −68 meV when squeezed and by +68 meV when stretched, so dE/d ln V is 3.40 eV and dE/dP is −20.0 meV per GPa.", "The least direct gap changes by −62 meV when squeezed and by +62 meV when stretched, so its dE/d ln V is 3.08 eV and its dE/dP is −18.2 meV per GPa.", "The integral of the spin density's size, which is 0.52 μB per atom, changes by −0.25% when squeezed and by +0.22% when stretched, so d ln m/d ln V is 0.12. The net moment doesn't change.", "The remaining notes are on the crystal's structure and ground state.", "The crystal's relaxation began in space group P2_1/c with 18 atoms in the primitive cell, and didn't keep that symmetry."]}, "run_times": {"this_property": ["r²SCAN+U relaxation in a fixed cell, 7 runs (18 atoms, 192 k-points, spin-polarised): from 57 s (1 step) to 3.0 min (9 steps) on 16 vCPUs, summing to 13 min.", "r²SCAN+U single point with band energies, 3 runs (18 atoms, 192 k-points, bands at 61 k-points, spin-polarised): 34 to 45 s each on 16 vCPUs (Intel Xeon), summing to 2.0 min.", "Together these used 4.1 vCPU-hours."]}}